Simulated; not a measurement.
{"fragment": "MoOBr2", "formula": "MoOBr2", "face": "β-Mo₂N(001)", "about": "Part of a network of reactions for the thermal atomic layer deposition of Mo2N on itself. The slab was cut from the crystal at rev-vdW-DF2's lattice (a = 4.244, c = 7.987 Å), and is 10.3 Å thick, with its lowest 67% of atoms held and Mo and N outermost. In rev-vdW-DF2 it had the lowest surface energy of 12 endings with the film's own formula, of 8 low-index faces that aren't polar, each in its smallest cell. In rev-vdW-DF2's tests of this slab with Cl, CO and an adatom, a finer k-mesh than the energies' moved an energy of adsorption by up to 0.03 eV (1.3%), a wider cell (where the site was the same) by 0.01 eV (0.4%), and more held layers by 0.01 eV (0.6%), where the percentages are of those energies' mean size. In rev-vdW-DF2 3.5% of the bulk crystal's phonon modes are imaginary, down to 125i cm⁻¹, so it may distort, though this slab didn't. By that functional's static energies this ending would take up more N wherever the film is stable, so a lone fragment here binds to a face that would probably be partly covered. Vibrations are taken on a rigid slab, so by the reduced mass the stretch of a bond to one of its N, other than H's, can be a quarter or more too low. The film is taken to be this form of the crystal, though it may grow in another, or be amorphous.", "method": "Plane-wave PAW DFT. rev-vdW-DF2 made the structures and vibrations, from starts that learned potentials proposed, and r²SCAN+rVV10, optB88-vdW and RPBE are single points on those structures. optB88-vdW is close kin to rev-vdW-DF2, so their agreement shows little, and RPBE has no dispersion, so it binds large fragments too weakly. A star marks what is adsorbed. Each fragment is alone in its cell on a clean face, where a film that grows is crowded and rough. Energies are electronic, with no zero-point energy unless they say so. The slab is Mo72N36, with its lowest 72 atoms held, in a cell of 1.08 nm² by 25 Å, with a dipole correction. Its k-mesh is 2×2 shifted for structures and 3×3 shifted for energies, which are extrapolated from a Gaussian smearing of 0.2 eV. Each energy had a search for lower electronic states. rev-vdW-DF2's also tested for a magnet, and the other methods have spin only where it found one. Free molecules and solids were relaxed in rev-vdW-DF2 too, in cells and meshes of their own, and each method has one cutoff for them and the slab. Atoms count as bonded within 1.22 times the sum of their covalent radii plus 0.1 Å, and hollows of different stacking aren't told apart. Wavenumbers are with the slab held still, so by the reduced mass the stretch of a bond to one of its atoms is too low, by up to about half where that atom is much the lighter.", "search": "The learned potential PET-MAD relaxed 112 starts, which were made by docking it at random sites. It then tried 64 changes to the lowest. Another learned potential relaxed 144 more starts. DFT relaxed 5 of the proposed structures.", "known_errors": ["Against 9 binding energies of H, O and small molecules on Ru, Rh and Ir, derived from measurements, the mean absolute error was 0.33 eV (29% of the mean size) in rev-vdW-DF2, 0.49 (43%) in r²SCAN+rVV10, 0.33 (29%) in optB88-vdW and 0.29 (25%) in RPBE. In rev-vdW-DF2, all of them were too strong. RPBE's error is mostly that of NH₃ and two alkanes, which it binds too weakly or not at all. In rev-vdW-DF2, 7 differences between them of over 0.2 eV (0.61 on average) were 25% off, and 100% had the right sign. So rev-vdW-DF2 missed our pass mark (0.2 eV and 25%, with differences under 50% off and 85% right in sign). Trends between faces are barely tested. No measured case had a halogen, a precursor or a large ligand, or was on Mo or a compound.", "In all 26 whole reactions that were checked against tabulated enthalpies (of metal halides, carbonyls and RuO₄), all four methods put the way from the gaseous precursor to the film too far uphill, by a mean 1.6 to 1.9 eV a molecule (47% to 57% of the mean size). Their spread doesn't show this error, and how it's shared among the steps is unknown.", "A random 75 early fragments were searched again, about three times as hard and from another seed. In rev-vdW-DF2 that found a state over 0.1 eV lower (3% of a mean formation energy) in 6 of them, by at most 0.8 eV. The larger ones among them had had about 50 to 65 starts on PET-MAD, where later ones have 112."], "first_starts_that_became_something_else_on_PET-MAD": {"MoOBr* + Br*": 48}, "adsorption_energy_eV": {"reaction": "MoOBr2(g) → MoOBr2*", "unpaired_electrons_in_the_gas": 2, "rev-vdW-DF2": -4.87, "r²SCAN+rVV10": -5.04, "optB88-vdW": -4.83, "RPBE": -3.1, "range": "1.94 eV, 43% of their mean size (0.21 eV without RPBE)", "signs": "agree"}, "formation_energy_eV": {"reaction": "Mo(solid) + 2 HBr(g) + H2O(g) → MoOBr2* + 2 H2(g)", "rev-vdW-DF2": -3.94, "r²SCAN+rVV10": -4.25, "optB88-vdW": -4.21, "RPBE": -2.68, "range": "1.57 eV, 42% of their mean size (0.31 eV without RPBE)", "signs": "agree"}, "desorption": {"about": "Whole, by detailed balance with an ideal gas, assuming that every collision sticks with no barrier, on 15 sites a nm². It may react sooner. The adsorbate's atoms vibrate harmonically on a rigid slab, with imaginary modes and those under 50 cm⁻¹ raised to that, which understates the entropy of what is loosely bound.", "°C": [200, 300, 400], "rev-vdW-DF2_zero_point_change_on_adsorbing_eV": 0.04, "free_energy_of_adsorption_at_10_Pa_eV": {"rev-vdW-DF2": [-3.36, -3.05, -2.75], "r²SCAN+rVV10": [-3.53, -3.23, -2.93], "optB88-vdW": [-3.31, -3.01, -2.71], "RPBE": [-1.58, -1.28, -0.98]}, "log10_rate_constant_per_s": {"rev-vdW-DF2": [-32.1, -23.2, -17.0], "r²SCAN+rVV10": [-33.9, -24.7, -18.3], "optB88-vdW": [-31.6, -22.8, -16.7], "RPBE": [-13.2, -7.6, -3.7], "range": [20.7, 17.1, 14.6], "range_without_RPBE": [2.3, 1.9, 1.6]}}, "in_rev-vdW-DF2": {"bonded": "Mo to 4 Mo; Br to 1 Mo (×2); O to 1 Mo", "bonds_to_the_slab_Å": {"Mo1–Mo(s)": [2.71, 2.84, 2.84, 3.07], "Br2–Mo(s)": [2.7], "Br3–Mo(s)": [2.69], "O4–Mo(s)": [2.03]}, "own_bonds_Å": {"Mo1–Br2": 2.53, "Mo1–Br3": 2.53, "Mo1–O4": 1.79}, "bader_charge_e": -0.84, "bader_charges_e": {"Mo1": 1.04, "Br2": -0.49, "Br3": -0.49, "O4": -0.89}, "work_function_eV": {"clean": 4.15, "with_it": 4.37}, "d_band_centre_of_the_bonded_atoms_when_clean_eV": -0.3, "largest_move_of_a_slab_atom_Å": 0.12, "wavenumbers_cm-1": "47 54 70 86 119 119 139 185 242 265 410 737", "poses_and_their_eV_above_it_on_the_structures_mesh": [["Mo to 4 Mo; Br to 1 Mo (×2); O to 1 Mo", 0.0], ["Mo to 4 Mo; Br to 1 Mo (×2); O to 1 Mo", 0.19], ["Mo to 2 Mo and 1 N; Br to 1 Mo (×2); O to 2 Mo", 0.22]], "structure_Å": "Mo1 0.00 0.00 1.73; Br2 -1.24 2.07 2.47; Br3 2.07 -1.25 2.47; O4 -1.27 -1.26 1.74; Mo(s) 1.64 1.63 -0.29; Mo(s) -1.28 -1.27 -0.29; Mo(s) -1.23 1.69 -0.20; Mo(s) 1.68 -1.25 -0.20"}, "doubts": ["Some of these results are doubtful; see the notes after them."], "notes_on_the_results": {"doubts": ["In DFT 2 of its 5 starts didn't stay whole, and the lowest of those became MoOBr* + Br*, so this minimum may be a high and short-lived one, whose energy is no guide to how strongly the face binds it."]}, "run_times": ["a search for a fragment's poses with the learned potential PET-MAD (112 atoms): 1,157 s on 16 vCPUs (AMD EPYC).", "relaxations with a learned potential, and not DFT (112 atoms): 21 s on one shared H100.", "rev-vdW-DF2 relaxation of a slab, 6 runs (108 to 112 atoms): 56 to 912 s each on 16 vCPUs (AMD EPYC, Intel Xeon).", "rev-vdW-DF2 single point on a slab, with a search for lower electronic states, 3 runs (108 to 112 atoms): 35 to 1,022 s each on 16 vCPUs (AMD EPYC, Intel Xeon).", "r²SCAN+rVV10 single point on a slab, with a search for lower electronic states, 2 runs (108 to 112 atoms): 203 to 332 s each on 16 vCPUs (AMD EPYC, Intel Xeon).", "optB88-vdW single point on a slab, with a search for lower electronic states, 2 runs (108 to 112 atoms): 62 to 247 s each on 16 vCPUs (AMD EPYC, Intel Xeon).", "RPBE single point on a slab, with a search for lower electronic states, 2 runs (108 to 112 atoms): 180 to 194 s each on 16 vCPUs (Intel Xeon).", "rev-vdW-DF2 force constants of an adsorbate by finite differences in the DFT code (112 atoms): 916 s on 16 vCPUs (Intel Xeon)."]}